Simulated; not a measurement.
{"formula": "RbPtTeO6", "space_group": "P312", "property": "magnetic ground state among collinear orders", "method": {"name": "r²SCAN", "program": "dft", "known_error": "On oxides and halides that come out as metals without a U in our tests, it told rightly whether a magnet has a net moment or is an antiferromagnet in 25 of 44, and gave moments to 32 of 38 that have no magnetic order. Its competing phases and elements may have used any of our builds. Put on one zero, their energies agreed within 0.13 meV per atom in nine of ten, but about one magnetic run in fifty ended in another state."}, "notes": ["The moments are spins alone, and a site's is that within a sphere whose radius is about 0.4 of its atom's shortest bond.", "The values with spin–orbit coupling rest on a further run, with no atom moved and the spins started along c. All the others leave it out.", "The ground state's two gaps alone don't show whether spin–orbit coupling has inverted the bands.", "Without a U, r²SCAN can turn an insulating oxide or halide with moments into a metal.", "r²SCAN can give a metal moments that are too large, or that the real one lacks, and can choose the wrong order."], "caution": "Some of these results are doubtful; see the notes after them.", "structure": {"cell": {"a": 5.213, "c": 6.41}, "sites": [["Rb", "1a", 0, 0, 0], ["Pt", "1d", "1/3", "2/3", 0.5], ["Te", "1f", "2/3", "1/3", 0.5], ["O", "6l", 0.3783, 0.0047, 0.6696]], "relaxed_in": "r²SCAN", "starting_structure": "a calculated one from the Alexandria database"}, "values": {"magnetic_order": "ferromagnetic", "kind_of_order_is_decided_in_this_method": false, "net_moment_μB_per_formula_unit": 1.0, "magnetisation_T": 0.077, "site_moments_μB": {"Pt": 0.3, "O": [0.19, 0.06, 0.03]}, "spin_polarisation_at_fermi_level_percent": -99, "whole_band_gap_of_the_insulating_spin_eV": 2.77, "with_spin_orbit": {"sizes_of_spin_moments_μB": {"Pt": 0.28, "O": {"from": 0.03, "to": 0.17}}, "net_spin_moment_μB_per_formula_unit": 0.93}, "without_it_on_the_same_k_points": {"sizes_of_spin_moments_μB": {"Pt": 0.3, "O": {"from": 0.03, "to": 0.19}}, "net_spin_moment_μB_per_formula_unit": 1.0}, "list_of_orders": [{"order": "parallel spins", "energy_meV_per_magnetic_atom": 0}, {"order": "spins opposed in none of the Pt–Pt pairs at 5.18 Å and all at 6.41 Å", "energy_meV_per_magnetic_atom": 0.0}, {"order": "spins opposed in half of the Pt–Pt pairs at 5.18 Å and none at 6.41 Å", "energy_meV_per_magnetic_atom": 1.3}, {"order": "spins opposed in all of the Pt–Pt pairs at 5.18 Å and all at 6.41 Å", "energy_meV_per_magnetic_atom": 10.5}]}, "ground_state": {"method": "r²SCAN", "program": "dft", "energy_above_hull_meV_per_atom": 40}, "notes_on_the_results": {"notes": ["By their coarse meshes of k-points, the list's energies can be several meV off.", "The polarisation is averaged over about 0.1 eV, and is negative since it favours the minority spin.", "The magnetic order is undecided, since the lowest states are too close to rank with confidence. One of them has opposed spins and no net moment, and the values are for another.", "This is the lowest state found from 13 collinear starts. The list's distances and energies, per Pt, are from rougher runs with fewer k-points, on one structure close to the final one. With the two compared states relaxed and with the full k-points, the best other state lies within 0.1 meV per Pt of it. The list leaves out further states, from +10.6 up.", "Parallel spins gain 8.5 meV per Pt on leaving the crystal's symmetry, under which the electrons share a degenerate level's orbitals equally. That comes from filling some of those orbitals rather than others, together with the distortion, and mostly from the filling if the atoms hardly move.", "A distortion to a lower symmetry strains the crystal by up to 1.7% and shifts atoms by up to 0.04 Å, which is averaged out in the structure that is given. Before that averaging, Pt has 6 O (2 at 1.95 and 4 at 2.00 Å).", "It is a half-metal, with its gap in the majority spin."]}}